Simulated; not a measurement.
{"formula": "LaCuZn11", "space_group": "C2/m", "property": "optical response and colour of a metal", "method": {"name": "r²SCAN", "program": "dft", "known_error": "In our tests on 21 metals, its reflectance near 633 nm missed the measured one by 4 percentage points in the median, but by 19 to 28 in copper, TiN and AuAl₂, and in an earlier test by 38 in VN."}, "notes": ["The spectrum is that of independent particles, without local fields or spin–orbit coupling. The free electrons' damping isn't calculated, but taken as 0.1 eV. The transitions between bands are smeared by 0.1 eV, and their lifetimes, which would smooth peaks and dips, are left out.", "A reflectance is a flat surface's at normal incidence, and the colour is that of its mirror reflection in daylight. They and ε are means over polarisations. The film is free-standing and has that mean ε, and the sunlight is AM1.5G. The sphere is far smaller than the wavelength, and a value for a range is a mean over photon energy.", "r²SCAN misplaces the f levels of La, so the transitions from or to them are unreliable.", "The lowest plasmon is taken as the first energy at which ε₁ rises through zero with an ε₂ under 2, or under 5 if that zero is sharp. The strongest peak of energy loss can lie far higher. Over 8 eV ε₁ often grazes zero, so the plasmon can be many eV wide, and another zero could have counted. Its energy hasn't been tested against measurement."], "structure": {"cell": {"a": 5.042, "b": 12.619, "c": 6.8, "beta": 111.55}, "sites": [["La", "2a", 0, 0, 0], ["Cu", "2d", 0, 0.5, 0.5], ["Zn", "2c", 0, 0, 0.5], ["Zn", "4e", 0.25, 0.25, 0], ["Zn", "8j", 0.1114, 0.3877, 0.2302], ["Zn", "8j", 0.1882, 0.1765, 0.3593]], "relaxed_in": "r²SCAN", "starting_structure": "a calculated one from the Alexandria database"}, "values": {"unscreened_plasma_energy_of_free_electrons_eV": 5.31, "least_unscreened_plasma_energy_over_polarisations_eV": 4.46, "polarisation_of_plasmon_and_onset": "in the direction in which the crystal conducts best", "lowest_plasmon_eV": 12.36, "interband_onset_eV": null, "reflectance_percent": {"450 nm": 71, "550 nm": 71, "633 nm": 68, "650 nm": 68}, "permittivity_at_633_nm": {"ε1": -11, "ε2": 35}, "interband_ε2": {"0.5 eV": 90, "0.75 eV": 62, "1 eV": 42, "1.25 eV": 33, "1.5 eV": 35, "2 eV": 34, "3 eV": 12, "5 eV": 5.8}, "plasmonic_quality_−ε1/ε2_at_633_nm": 0.31, "colour_CIELAB": {"L*": 87, "a*": -2, "b*": -1, "C*": 2}, "sunlight_absorbed_by_an_opaque_piece_percent": 29, "daylight_through_a_10_nm_film_percent": 12, "width_of_hyperbolic_range_eV": 0.0, "absorption_of_a_small_sphere_in_water_um2_per_um3": {"400 to 700 nm": 10, "700 to 1350 nm": 3.4}, "mean_interband_ε2_from_800_to_2500_nm": 48}, "ground_state": {"method": "r²SCAN", "program": "dft", "energy_above_hull_meV_per_atom": 46, "magnetic_order": "none"}, "notes_on_the_results": {"notes": ["The free electrons' plasma energy is 5.31 eV (6.5 along a, 4.7 perpendicular to the ab plane and 4.5 along b). The plasmon is given for light polarised in the direction in which the crystal conducts best. With the transitions between bands, the lowest plasmon lies at 12.36 eV, where that polarisation's ε₁ rises through zero and ε₂, with the free electrons' part, is 0.78.", "For light polarised in the direction in which the crystal conducts best, the ε₂ of the transitions between bands is already over 1 at 0.3 eV, the lowest energy that is looked at, so no onset is given. A clear window, in which it stays under 1 just above the plasmon, is looked for only where the plasmon lies under 5 eV.", "At 633 nm, depending on the polarisation, the reflectance runs from 66 to 69%, a contrast of 3 points.", "The absorption of a small sphere of it in water has no strong, clear peak between 0.5 and 5 eV, but rises to 73 μm² per μm³ by 5 eV. The sphere's plasmon needs ε₁ near −3.5 and a small ε₂.", "From 1.30 eV to 1.64 eV, ε₁ is negative for one polarisation and positive for another. But to count as hyperbolic it has to be larger in size than ε₂ in both, and no such range is 0.05 eV wide. Within that stretch it comes nearest at 1.52 eV, where ε is −17 + 25i at 5° from a and 1.3 + 41i nearly perpendicular to the ab plane."]}, "run_times": {"this_property": ["r²SCAN single point with independent-particle optics (13 atoms, 375 k-points, 156 bands, k·p interpolation between the k-points): 90 s on 16 vCPUs (AMD EPYC)."]}}